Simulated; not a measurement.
{"formula": "BaTiF6", "space_group": "R-3m", "property": "phonon spectrum", "method": {"name": "harmonic phonons by finite displacements in r²SCAN", "program": "Our DFT code for the forces and phonopy 4.13 for the interpolation, with our own scripts for the force constants and sums", "known_error": "In our tests of r²SCAN, 11 of 136 crystals with a measured structure had an imaginary mode, and in 7 crystals whose lowest mode was at 20i to 73i cm⁻¹, VASP's lay within 9 cm⁻¹ of it."}, "notes": ["The force constants are from frozen waves at 8 distinct wavevectors, on a superlattice that is at least 14 Å across.", "The LO–TO splitting is from Born charges and ε∞ found by perturbation theory in our DFT code with r²SCAN.", "The optical frequencies at Γ are without the shift of the longitudinal modes.", "The zone's boundary is listed only where a wave doubles the cell.", "The dispersion's lines are in the reciprocal axes of the conventional cell, and run from Γ up to the wave that doubles the primitive cell. A point with * is interpolated, which is least sure for the lowest branches, and can make a real mode imaginary. At ζ = 0 the longitudinal modes have their shift for that direction.", "A negative frequency is an imaginary one.", "Wavevectors q are in the reciprocal axes of the conventional cell. After ≡ comes the shortest equivalent one.", "The remaining notes are on the crystal's structure and ground state.", "The gap of a halide in r²SCAN is typically 25 to 35% too narrow, by our tests."], "caution": "Some of these results are doubtful; see the notes after them.", "values": {"has_imaginary_modes": true, "most_imaginary_frequency_cm-1": -37, "most_imaginary_at": "Γ", "highest_frequency_cm-1": 686, "optical_frequencies_at_gamma_cm-1": [-37, 103, 103, 108, 129, 129, 182, 182, 205, 257, 257, 287, 293, 293, 314, 485, 485, 542, 542, 548, 617], "highest_longitudinal_frequency_at_gamma_cm-1": 686, "frequencies_at_zone_boundary_cm-1": {"q = (0, 1/2, 1)": [55, 65, 71, 82, 95, 117, 121, 132, 133, 138, 177, 183, 262, 263, 292, 301, 305, 327, 463, 515, 524, 596, 610, 610], "q = (1/2, 0, 1/2)": [64, 75, 81, 89, 99, 104, 120, 127, 134, 163, 184, 199, 258, 274, 282, 288, 300, 328, 470, 474, 546, 552, 611, 684], "q = (0, 0, 3/2) ≡ (0, 1, 1/2)": [76, 76, 89, 96, 100, 104, 104, 130, 130, 163, 170, 170, 268, 268, 290, 290, 294, 350, 503, 503, 544, 544, 584, 611]}, "dispersion_cm-1": {"(ζ, 0, 0)": {"ζ = 0": [-37, 0, 0, 0, 103, 108, 129, 129, 152, 182, 186, 205, 257, 271, 287, 293, 293, 314, 485, 485, 542, 548, 617, 674], "ζ = 3/8*": [37, 50, 68, 82, 90, 105, 114, 132, 138, 176, 184, 186, 254, 274, 290, 292, 301, 320, 471, 486, 539, 571, 614, 656], "ζ = 3/4": [57, 66, 74, 85, 97, 97, 118, 130, 130, 162, 180, 184, 259, 268, 292, 299, 301, 328, 469, 483, 550, 593, 610, 620], "ζ = 9/8*": [58, 60, 65, 81, 98, 98, 120, 128, 132, 171, 178, 181, 263, 265, 294, 294, 302, 329, 469, 480, 561, 589, 610, 618], "ζ = 3/2": [55, 65, 71, 82, 95, 117, 121, 132, 133, 138, 177, 183, 262, 263, 292, 301, 305, 327, 463, 515, 524, 596, 610, 610]}, "(ζ, ζ, 0)": {"ζ = 0": [-37, 0, 0, 0, 103, 108, 129, 129, 152, 182, 186, 205, 257, 271, 287, 293, 293, 314, 485, 485, 542, 548, 617, 674], "ζ = 1/6*": [30, 37, 50, 69, 94, 110, 118, 127, 147, 183, 183, 190, 253, 275, 290, 290, 299, 318, 472, 488, 538, 564, 615, 663], "ζ = 1/4": [40, 51, 77, 90, 91, 109, 111, 122, 140, 170, 182, 186, 252, 280, 285, 293, 303, 321, 468, 493, 534, 576, 613, 650], "ζ = 1/3*": [48, 61, 77, 88, 105, 110, 113, 117, 138, 153, 181, 184, 252, 278, 285, 298, 304, 324, 466, 501, 529, 586, 612, 633], "ζ = 1/2": [55, 65, 71, 82, 95, 117, 121, 132, 133, 138, 177, 183, 262, 263, 292, 301, 305, 327, 463, 515, 524, 596, 610, 610]}, "(0, 0, ζ)": {"ζ = 0": [-37, 0, 0, 0, 103, 103, 129, 129, 179, 182, 182, 205, 257, 257, 287, 293, 293, 328, 485, 485, 542, 542, 617, 686], "ζ = 3/8*": [7, 29, 29, 82, 106, 106, 119, 119, 155, 188, 188, 200, 261, 261, 285, 291, 291, 330, 472, 472, 562, 562, 614, 676], "ζ = 3/4*": [47, 47, 57, 90, 104, 104, 122, 122, 125, 185, 185, 188, 264, 264, 292, 292, 294, 327, 466, 466, 580, 580, 611, 647], "ζ = 9/8*": [63, 64, 64, 84, 101, 101, 115, 131, 131, 172, 174, 174, 265, 265, 293, 293, 300, 336, 481, 481, 568, 568, 605, 612], "ζ = 3/2": [76, 76, 89, 96, 100, 104, 104, 130, 130, 163, 170, 170, 268, 268, 290, 290, 294, 350, 503, 503, 544, 544, 584, 611]}}, "density_of_states": {"bin_width_cm-1": 40, "percent_of_modes": [1, 10, 18, 10, 11, 0, 8, 13, 4, 0, 0, 5, 3, 5, 4, 6, 2, 0], "percent_imaginary": 0.1}, "mean_frequency_cm-1": null, "zero_point_energy_meV_per_atom": null, "vibrational_entropy_J_per_K_mol_atoms": null, "isochoric_heat_capacity_J_per_K_mol_atoms": null}, "structure": {"cell": {"a": 7.408, "c": 7.224}, "sites": [["Ba", "3a", 0, 0, 0], ["Ti", "3b", 0, 0, 0.5], ["F", "18h", 0.1163, 0.8837, 0.6562]], "relaxed_in": "r²SCAN", "starting_structure": "a calculated one from the Materials Project"}, "ground_state": {"method": "r²SCAN", "program": "our DFT code", "energy_above_hull_meV_per_atom": 0, "magnetic_order": "none"}, "notes_on_the_results": {"notes": ["There are imaginary modes at 1 of the 8 wavevectors that were calculated. The lowest calculated mode is 37i cm⁻¹ at Γ. It has 100% of its kinetic energy on F, and moves the atoms mostly perpendicular to c. F moves furthest. So the crystal would distort at 0 K, unless zero-point motion prevents it. Heat can make such a structure stable, which harmonic phonons can't show.", "The sums over the modes don't count as values, since they need every mode to be real. With every imaginary mode taken as a real one of the same size, the sums over the zone give a mean frequency of 269 cm⁻¹, a zero-point energy of 50.1 meV per atom, and at 298 K an entropy of 27.2 and a heat capacity of 21.0 J/(K·mol of atoms). The lowest gap in the spectrum runs from 205 to 252 cm⁻¹."]}, "run_times": {"this_property": ["Our DFT code, r²SCAN single point, 28 runs: from 6 s (8 atoms, 128 k-points) to 24 s (16 atoms, 4×4×4 k-mesh) on 4 vCPUs (AMD EPYC), summing to 8.0 min.", "Our DFT code, r²SCAN single point, 27 runs (32 atoms, 32 k-points): 13 to 23 s each on 16 vCPUs (AMD EPYC), summing to 7.1 min.", "Our DFT code, r²SCAN DFPT permittivity and Born charges with their ground state (8 atoms, 100 k-points, further k-points of its own for the field's response): 10 s on 4 vCPUs (AMD EPYC).", "phonopy, phonon spectrum and thermal properties from given force constants (8 atoms): 2 s on 4 vCPUs (AMD EPYC).", "phonopy, phonon density of states from given force constants (8 atoms): 2 s on 4 vCPUs (AMD EPYC).", "phonopy, phonon dispersion from given force constants (8 atoms): 1 s on 4 vCPUs (AMD EPYC).", "Together these used 2.5 vCPU-hours."]}}